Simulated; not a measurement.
{"formula": "LiYbO2", "space_group": "I4_1/amd", "property": "band gap", "method": {"name": "HSE06, without phonons or spin–orbit coupling", "program": "dft", "known_error": "We have no test on such magnets, and in our tests on 44 magnetic insulators of 3d metals HSE06 missed the measured gap by 0.7 eV on average."}, "notes": ["The least direct gap is taken within one spin.", "HSE06's band edges were sought on its k-mesh, at points where the ground state's bands lie at or near their edges, and where its own levels pointed to a narrower gap. So a place that symmetry doesn't fix is usually taken from those bands, and is only rough.", "HSE06 with spin–orbit coupling isn't set up here for magnets.", "Spin–orbit coupling, which is left out, splits a partly filled f shell, and may change this gap markedly.", "Coordinates of k are in the reciprocal axes of the conventional cell.", "The remaining notes are on the crystal's structure and ground state.", "A real form can lie above another if it is made at high pressure or temperature. DFT can also misrank two forms, as r²SCAN puts rutile above anatase, and hcp Co above bcc.", "r²SCAN binds trivalent Yb too weakly, by about 0.6 eV for each Yb atom beyond its usual error, and divalent YbCl₂ by 0.4, in our tests against measurement. It also puts Yb's filled 4f levels too high, which narrows the gap of a compound of divalent Yb or closes it.", "The ground state's two gaps alone don't show whether spin–orbit coupling has inverted the bands.", "r²SCAN can choose the wrong magnetic order, or give one to a crystal that really has none."], "caution": "The crystal's structure or ground state is in some doubt; see the notes after the results.", "values": {"band_gap_eV": 4.8, "gap_type": "indirect, but nearly direct", "valence_top_at": "Γ", "conduction_bottom_at": "near k = (0.39, 0.39, 0)", "least_direct_gap_eV": 4.82, "least_direct_gap_at": "Γ", "band_gap_with_spin_orbit_eV": null}, "structure": {"origin_choice": 2, "cell": {"a": 4.371, "c": 10.03}, "sites": [["Li", "4a", 0, 0.75, 0.125], ["Yb", "4b", 0, 0.25, 0.375], ["O", "8e", 0, 0.25, 0.1498]], "relaxed_in": "r²SCAN", "starting_structure": "a calculated one from the Materials Project"}, "ground_state": {"method": "r²SCAN", "program": "dft", "energy_above_hull_meV_per_atom": 14, "band_gap_eV": 0.41, "band_gap_with_spin_orbit_eV": 0.3, "magnetic_order": "ferromagnetic", "kind_of_order_is_decided_in_this_method": false}, "notes_on_the_results": {"notes": ["Both edges belong to the minority spin.", "The remaining notes are on the crystal's structure and ground state.", "The crystal lies 14 meV per atom above another structure of this formula, one built by analogy with a form of LiDyO₂, in space group Pnma.", "The magnetic order is undecided, since no other order was obtained on this structure.", "A distortion to a lower symmetry strains the crystal by up to 0.3% and shifts atoms by up to 0.06 Å, which is averaged out in the structure that is given."]}, "run_times": {"this_property": ["HSE06 single point with band energies (8 atoms, 64 k-points, bands at 4 k-points, spin-polarised): 5.9 min on 16 vCPUs (AMD EPYC)."]}}